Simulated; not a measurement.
{"formula": "Ni3AuGa2", "space_group": "P4/mmm", "property": "Bader charges", "method": {"name": "r²SCAN, with Bader's analysis of the density", "program": "our DFT code", "known_error": "In our tests on over 100 crystals, our DFT code's and VASP's mean charges of an element differed by 0.01 e in the median, and by about 0.3 e at most, in perchlorates, where our DFT code's match a calculation with all the electrons."}, "notes": ["Sites are numbered by element in the order of the structure's list, and are given only where an element's atoms differ by 0.05 e or more.", "A Bader charge is not an oxidation state: in a salt it's usually smaller, and in an alloy it also counts how the atoms share the space.", "Our own script averages the atoms' charges, and gives any maximum of the density on a bond between two like atoms of a non-metal or metalloid to those atoms.", "Electrons between the atoms, as in an electride, count as an atom's unless the density has a maximum there.", "The values leave out spin–orbit coupling."], "values": {"mean_charges_e": {"Ni": -0.14, "Au": -0.36, "Ga": 0.38}, "charges_of_unlike_sites_e": {"Ni1": -0.32, "Ni2": -0.04}, "mean_basin_volumes_Å3": {"Ni": 11.5, "Au": 17.7, "Ga": 11.6}}, "structure": {"cell": {"a": 2.891, "c": 9.025}, "sites": [["Ni", "1a", 0, 0, 0], ["Ni", "2g", 0, 0, 0.305], ["Au", "1d", 0.5, 0.5, 0.5], ["Ga", "2h", 0.5, 0.5, 0.1604]], "relaxed_in": "r²SCAN", "starting_structure": "a calculated one from the Alexandria database"}, "ground_state": {"method": "r²SCAN", "program": "our DFT code", "energy_above_hull_meV_per_atom": 60, "magnetic_order": "none"}, "run_times": {"this_property": ["Our DFT code, r²SCAN single point with Bader charges (6 atoms, 1,152 k-points): 29 s on 4 vCPUs (AMD EPYC)."]}}